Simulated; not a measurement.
{"formula": "Ca3NiPd6Pt2", "space_group": "R-3m", "property": "electric field gradients and quadrupole couplings", "method": {"name": "r²SCAN", "program": "our DFT code", "known_error": "These runs use our DFT code's usual PAW data, as the ground state did."}, "notes": ["The gradients are for atoms at rest. Vzz is the tensor's principal value of largest size. A coupling is the size of eQVzz/h, for the isotope's tabulated quadrupole moment Q (Stone, IAEA, INDC(NDS)-0833, 2021). A site's number counts its element's sites in the structure's order.", "Spin–orbit coupling is left out, which can move the gradients at and beside Pt. In our tests it moved some heavy elements' by next to nothing, and Bi's in Bi₂Se₃ by over half.", "We haven't compared a gradient at Pt with measurement, so the known error doesn't cover it.", "The gradients are those of the magnetic state, whose order, uneven filling of the orbitals or slight distortion can give a site a gradient or an asymmetry that the structure's symmetry forbids. Where it makes a site's atoms differ, the largest is given. An NQR line leaves out the hyperfine field of that order, which would split it.", "The remaining notes are on the crystal's structure and ground state.", "r²SCAN can give a metal moments that are too large, or that the real one lacks, and can choose the wrong order."], "caution": "Some of these results are doubtful; see the notes after them.", "structure": {"cell": {"a": 5.364, "c": 25.816}, "sites": [["Ca", "3a", 0, 0, 0], ["Ca", "6c", 0, 0, 0.1405], ["Ni", "3b", 0, 0, 0.5], ["Pd", "18h", 0.1666, 0.8334, 0.2461], ["Pt", "6c", 0, 0, 0.3325]], "relaxed_in": "r²SCAN", "starting_structure": "a calculated one from the Open Quantum Materials Database"}, "values": {"sites": {"Ca1": {"Vzz_1e21_V_per_m2": 4.18, "asymmetry": 0.0, "isotope": "43Ca", "quadrupole_coupling_size_MHz": 4.13, "highest_NQR_line_MHz": 0.884}, "Ca2": {"Vzz_1e21_V_per_m2": 0.29, "asymmetry": 0.0, "isotope": "43Ca", "quadrupole_coupling_size_MHz": 0.291, "highest_NQR_line_MHz": 0.062}, "Ni": {"Vzz_1e21_V_per_m2": -0.33, "asymmetry": 0.0, "isotope": "61Ni", "quadrupole_coupling_size_MHz": 1.29, "highest_NQR_line_MHz": 0.647}, "Pd": {"Vzz_1e21_V_per_m2": -6.79, "asymmetry": 0.54, "isotope": "105Pd", "quadrupole_coupling_size_MHz": 108, "highest_NQR_line_MHz": 30.9}, "Pt": {"Vzz_1e21_V_per_m2": -6.17, "asymmetry": 0.0, "Vzz_axis": "along c"}}}, "ground_state": {"method": "r²SCAN", "program": "our DFT code", "energy_above_hull_meV_per_atom": 108, "magnetic_order": "antiferromagnetic"}, "notes_on_the_results": {"notes": ["By Löwdin's projections in our DFT code, Pt's d orbitals hold 9.17 electrons, and dxy + dx²−y² − (dxz + dyz)/2 − dz² is +0.17, with z along the axis of Vzz. These counts move charge from anions to cations, so they compare only between sites with like neighbours, and to about 0.03 electron. A positive imbalance makes Vzz more positive, but uneven p orbitals, which aren't counted, often outweigh it.", "The gradient at Pd and Pt is what is left of large parts that cancel. In our repeats of gradients over 0.3 × 10²¹ V/m² that passed our other checks, our DFT code's and VASP's sizes differed by over a quarter at 3 of 36 sites of Pd.", "The gradient at Ni is less sure than the known error says. In our repeats of gradients over 0.3 × 10²¹ V/m² that passed our other checks, our DFT code's and VASP's sizes differed by over a quarter at 17 of 48 sites of Ni, against 4% of the sites of most other elements.", "At Ca1, Ca2, Ni and Pd, a coarser mesh of k-points may change the gradient by up to a quarter, or by 0.04 × 10²¹ V/m² where it is small."]}, "run_times": {"this_property": ["Our DFT code, r²SCAN single point with electric field gradients (24 atoms, 432 k-points, spin-polarised): 3.1 min on 16 vCPUs (Intel Xeon).", "Our DFT code, r²SCAN single point with electric field gradients on a coarser k-mesh as a check (24 atoms, 256 k-points, spin-polarised): 3.0 min on 16 vCPUs (Intel Xeon).", "Our DFT code, r²SCAN single point (24 atoms, 256 k-points, spin-polarised): 2.5 min on 16 vCPUs (Intel Xeon).", "Together these used 2.3 vCPU-hours."]}}